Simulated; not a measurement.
{"formula": "Ca2Ni3PdAs4", "space_group": "P-4m2", "property": "relaxed structure and formation energy", "method": {"name": "r²SCAN", "program": "dft", "known_error": "On compounds other than oxides and halides in our tests, it missed measured formation enthalpies by 0.06 eV per atom and volumes by 1.6% on average. Its competing phases and elements may have used any of our builds. Put on one zero, their energies agreed within 0.13 meV per atom in nine of ten, but about one magnetic run in fifty ended in another state."}, "notes": ["A learned potential took the relaxation's first steps, and DFT finished it. No distortion of lower symmetry was looked for, except any that an order of spins or orbitals brings, so the crystal may be unstable against one.", "The hull is built from a list of measured and predicted phases of these elements, in the same method. Most of those were relaxed by a learned potential and then loosely by DFT, which in a few left the potential's cell as it was.", "In our tests the cohesive energies of 22 transition metals missed by 0.4 eV per atom on average, and a compound carries its elements' errors in proportion.", "The states at the Fermi level are averaged over about 0.1 eV.", "A label such as Ni1 counts that element's sites, in the structure's order.", "Our list of phases has no other structure of this formula, so none was compared."], "values": {"formation_energy_eV_per_atom": -0.738, "energy_above_hull_meV_per_atom": 10, "cohesive_energy_eV_per_atom": 4.11, "band_gap_eV": 0.0, "states_at_fermi_level_per_eV_per_atom": 0.52, "unenhanced_sommerfeld_coefficient_mJ_per_K2_per_mol_of_atoms": 1.22, "density_g_per_cm3": 6.53, "volume_Å3_per_atom": 16.83, "magnetic_order": "none", "dimensions_of_bonding": 3, "is_polar": false, "nearest_neighbours_Å": {"Ni–As": 2.32, "Pd–As": 2.5, "Ca–As": 3.15}, "neighbours": {"Ca": "8 As (4 at 3.15 and 4 at 3.16 Å), 6 Ni at 3.21 Å and 2 Pd at 3.21 Å [1 more As at 3.80 Å]", "Ni1": "4 As at 2.50 Å, 4 Pd at 2.96 Å and 4 Ca at 3.21 Å [NiAs₄ tetrahedron, angles 107 to 114°]", "Ni2": "5 As (1 at 2.32 and 4 at 2.37 Å) [distorted NiAs₅ square pyramid]", "Pd": "4 As at 2.50 Å, 4 Ni at 2.96 Å and 4 Ca at 3.21 Å [PdAs₄ tetrahedron, angles 107 to 114°]", "As1 and As2": "4 Ni at 2.37 Å and 4 Ca at 3.16 Å", "As3": "3 Ni (1 at 2.32 and 2 at 2.50 Å), 2 Pd at 2.50 Å and 4 Ca at 3.15 Å"}, "shortest_distances_of_other_pairs_Å": {"Ni–Ni": 3.71}, "lowest_mixture_of_other_formulas": [{"formula": "CaNi2As2", "space_group": "I4/mmm", "share_of_atoms": 0.625, "formation_energy_eV_per_atom": -0.726, "structure_is_from": "the Materials Project"}, {"formula": "Ca3Pd4As4", "space_group": "Pmmm", "share_of_atoms": 0.275, "formation_energy_eV_per_atom": -0.964, "structure_is_by_analogy": true}, {"formula": "Ni11As8", "space_group": "P4_12_12", "share_of_atoms": 0.068, "formation_energy_eV_per_atom": -0.309, "structure_is_from": "the Materials Project"}, {"formula": "NiAs2", "space_group": "Pnnm", "share_of_atoms": 0.032, "formation_energy_eV_per_atom": -0.28, "structure_is_from": "the Materials Project"}], "energy_above_that_mixture_meV_per_atom": 10}, "structure": {"cell": {"a": 4.185, "c": 9.61}, "sites": [["Ca", "2g", 0, 0.5, 0.2531], ["Ni", "1a", 0, 0, 0], ["Ni", "2g", 0, 0.5, 0.6166], ["Pd", "1b", 0.5, 0.5, 0], ["As", "1c", 0.5, 0.5, 0.5], ["As", "1d", 0, 0, 0.5], ["As", "2g", 0, 0.5, 0.8581]], "relaxed_in": "r²SCAN", "before_relaxation": {"source": "a calculated one from the Alexandria database", "space_group": "P-4m2", "cell": {"a": 4.234, "c": 9.655}, "sites": [["Ca", "2g", 0, 0.5, 0.2518], ["Ni", "1a", 0, 0, 0], ["Ni", "2g", 0, 0.5, 0.6176], ["Pd", "1b", 0.5, 0.5, 0], ["As", "1c", 0.5, 0.5, 0.5], ["As", "1d", 0, 0, 0.5], ["As", "2g", 0, 0.5, 0.8592]]}}, "notes_on_the_results": {"notes": ["Through its 8 As, Ca shares faces with 4 Ca and 5 Ni, edges with 4 Ca, 2 Ni and 2 Pd, and corners with 4 Ca, 8 Ni and 4 Pd. Through its 4 As, Ni1 shares edges with 4 Ca and 4 Pd, and corners with 8 Ca and 8 Ni (Ni–As–Ni 114 to 123°). Through its 5 As, Ni2 shares faces with 5 Ca, edges with 4 Ni, and corners with 4 Ca, 6 Ni (Ni–As–Ni 123 to 124°) and 2 Pd. Through its 4 As, Pd shares edges with 4 Ca and 4 Ni, and corners with 8 Ca, 4 Ni and 4 Pd (Pd–As–Pd 114°).", "The formation energy is relative to fcc Ca, ferromagnetic fcc Ni, fcc Pd (ferromagnetic in r²SCAN, unlike the real metal; the moments lower that metal by about 10 meV per Pd atom) and black As (not its usual form).", "No lower state came from starting with parallel or opposed spins. The first, coarse run had moments, which died in the relaxation."]}, "run_times": {"relaxation_and_ground_state": ["The learned potential PET-OMat, first guess at the structure, which DFT may not use (10 atoms): 10 s on 4 vCPUs (Intel Xeon).", "r²SCAN single point, 10 runs: from 11 s (10 atoms, 200 k-points, light settings) to 72 s (20 atoms, 98 k-points, spin-polarised, light settings) on 4 vCPUs (AMD EPYC), summing to 4.8 min.", "r²SCAN single point (20 atoms, 128 k-points, spin-polarised, light settings): 40 s on 16 vCPUs (AMD EPYC).", "r²SCAN relaxation, 3 runs (10 atoms): from 17 s (576 k-points, 4 steps) to 23 s (256 k-points, spin-polarised, 5 steps) on 16 vCPUs (AMD EPYC), summing to 63 s.", "r²SCAN single point with band energies (10 atoms, 256 k-points, bands at 144 k-points): 16 s on 16 vCPUs (AMD EPYC).", "Together these used 52 vCPU-minutes."]}}